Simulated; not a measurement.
{"formula": "SrF2", "space_group": "P-62m", "property": "band gap", "method": {"name": "HSE06, without phonons or spin–orbit coupling, but for the values that name the coupling", "program": "dft"}, "structure": {"cell": {"a": 6.384, "c": 3.709}, "sites": [["Sr", "1a", 0, 0, 0], ["Sr", "2d", "1/3", "2/3", 0.5], ["F", "3f", 0.4131, 0, 0], ["F", "3g", 0.7432, 0, 0.5]], "relaxed_in": "r²SCAN", "starting_structure": "a calculated one from the Open Quantum Materials Database"}, "values": {"band_gap_eV": 9.04, "gap_type": "direct", "valence_top_at": "Γ", "conduction_bottom_at": "Γ", "least_direct_gap_eV": 9.04, "band_gap_with_spin_orbit_eV": 9.01}, "ground_state": {"method": "r²SCAN", "program": "dft", "energy_above_hull_meV_per_atom": 33, "band_gap_eV": 7.7, "magnetic_order": "none"}, "notes_on_the_results": {"notes": ["The gap with spin–orbit coupling is HSE06's, less the 0.03 eV that the coupling takes from the gap in r²SCAN on this structure.", "The remaining notes are on the crystal's structure and ground state.", "The crystal lies 33 meV per atom above another structure of this formula, a measured one (COD 9009043) in space group Fm-3m."], "on_the_method": {"known_error": "In our tests on 19 halides to which it gave over 6 eV, HSE06 was 2 eV narrower than the measured gap on average."}}, "run_times": {"this_property": ["HSE06 single point with band energies (9 atoms, 45 k-points, bands at 4 k-points): 12 s on 16 vCPUs (AMD EPYC).", "r²SCAN+SOC single point with band energies (9 atoms, 96 k-points, with a search for the band edges over many further k-points): 11 s on 16 vCPUs (AMD EPYC).", "Together these used 6.1 vCPU-minutes.", "Of these, the runs added for a study of the band edges with spin–orbit coupling (methods run: r²SCAN+SOC) used 2.9 vCPU-minutes.", "A calculation may also rest on runs that weren't added for it."]}}